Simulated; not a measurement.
{"formula": "AgCoSe2", "space_group": "R-3m", "property": "electric field gradients and quadrupole couplings", "method": {"name": "r²SCAN", "program": "dft", "known_error": "In our tests on 74 crystals, 83 quadrupole couplings of various elements lay typically 10% from the measured ones, and within 25% four times in five, though small ones can be far off."}, "notes": ["The gradients are for atoms at rest. Vzz is the tensor's principal value of largest size. A coupling is the size of eQVzz/h, for the isotope's tabulated quadrupole moment Q (Stone, IAEA, INDC(NDS)-0833, 2021).", "The remaining notes are on the crystal's structure and ground state.", "r²SCAN puts Cu's and Ag's filled d levels too high, so such a compound's gap is typically 0.6 to 1.1 eV too narrow, and can close."], "values": {"sites": {"Ag": {"Vzz_1e21_V_per_m2": -18.3, "asymmetry": 0.0}, "Co": {"Vzz_1e21_V_per_m2": 3.7, "asymmetry": 0.0, "Vzz_axis": "along c", "isotope": "59Co", "quadrupole_coupling_size_MHz": 37.6, "highest_NQR_line_MHz": 8.06}, "Se": {"Vzz_1e21_V_per_m2": 7.16, "asymmetry": 0.0}}}, "structure": {"cell": {"a": 3.53, "c": 22.306}, "sites": [["Ag", "3a", 0, 0, 0], ["Co", "3b", 0, 0, 0.5], ["Se", "6c", 0, 0, 0.1121]], "relaxed_in": "r²SCAN", "starting_structure": "a calculated one from the Alexandria database"}, "ground_state": {"method": "r²SCAN", "program": "dft", "energy_above_hull_meV_per_atom": 16, "magnetic_order": "none"}, "notes_on_the_results": {"notes": ["By Löwdin's projections, Co's d orbitals hold 7.81 electrons, and dxy + dx²−y² − (dxz + dyz)/2 − dz² is +0.06, with z along the axis of Vzz. These counts move charge from anions to cations, so they compare only between sites with like neighbours, and to about 0.03 electron. A positive imbalance makes Vzz more positive, but uneven p orbitals, which aren't counted, often outweigh it."]}, "run_times": {"this_property": ["r²SCAN single point with electric field gradients, 2 runs (4 atoms): 11 s (6,125 k-points) and 34 s (16,000 k-points) on 16 vCPUs (AMD EPYC).", "r²SCAN single point (4 atoms, 2,700 k-points): 34 s on 4 vCPUs (AMD EPYC).", "Together these used 14 vCPU-minutes."]}}